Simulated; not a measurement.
{"series": "Permittivity and gap: perovskite SrTiO₃ with 1 M for Ti and 1 O vacancy in 4 formula units, in the lowest arrangement found, stress-free", "what_changes": "M", "about": "These values are gathered from the members' own records, and the series may have further members that aren't given here. A pair of members is compared in the methods that have both. The methods disagree on it if two put it in opposite orders, each by more than any stated margin, and it's otherwise too close to tell if one is within that margin. Signs are counted likewise. A percentage is null where the mean size is within the margin. Agreement between methods doesn't show that they're right.", "quantities": [{"quantity": "1000 over the mean static permittivity", "methods_and_checks": ["DFT in VASP at 0 K, in small ordered cells, from structures that the learned potential PET-MAD proposed. Each functional has its own relaxations. A ferroelectric cell's permittivity is that of one frozen domain. So a dopant or strain that makes it more polar can lower it here, and yet raise it at room temperature, by bringing the Curie point nearer. No such permittivity has a check against measurements. Of the checks against measurements that bear on such cells, r²SCAN+rVV10 passed 2 and missed 3, as the members' records say. It missed the check of changes with doping and alloying. A doped cell is one arrangement in one shape of cell, either of which can decide the sign of a change. Undoped SrTiO₃ is slightly ferroelectric here in r²SCAN+rVV10 and PBEsol, but not in the LDA, so a change that undoes this can raise its permittivity. The real crystal isn't polar even when cold, because of its ions' quantum motion, which is left out here."], "members": [{"member": "Ca", "note": "By formal charges, its ions' shifts give a polarisation in µC/cm² of 35.2 in r²SCAN+rVV10, 36.2 in PBEsol and 35.2 in the LDA. Its own record lists a doubt.", "r²SCAN+rVV10": 27.0, "PBEsol": 24.4, "LDA": 28.8}, {"member": "Mg", "note": "By formal charges, its ions' shifts give a polarisation in µC/cm² of 11.7 in r²SCAN+rVV10, 8.7 in PBEsol and 9.5 in the LDA. Its own record lists a doubt.", "r²SCAN+rVV10": 6.8, "PBEsol": 7.1, "LDA": 10.7}, {"member": "Zn", "note": "By formal charges, its ions' shifts give a polarisation in µC/cm² of 15 in r²SCAN+rVV10, 20.1 in PBEsol and 17.7 in the LDA. Its own record lists a doubt.", "r²SCAN+rVV10": 6.9, "PBEsol": 9.5, "LDA": 13.8}], "agreement": {"margin": 0.4, "all methods": {"on_each_member's_sign": {"agree": 3, "disagree": 0}, "on_each_pair's_order": {"agree": 2, "disagree": 0, "too_close_to_tell": 1}}, "PBEsol against r²SCAN+rVV10": {"on_each_member's_sign": {"agree": 3, "disagree": 0}, "on_each_pair's_order": {"agree": 2, "disagree": 0, "too_close_to_tell": 1}, "mean_difference": 0.1, "mean_absolute_difference_as_percent_of_the_mean_size": 13.5, "mean_absolute_difference_in_changes_between_members_as_percent_of_their_mean_size": 25.7}, "LDA against r²SCAN+rVV10": {"on_each_member's_sign": {"agree": 3, "disagree": 0}, "on_each_pair's_order": {"agree": 2, "disagree": 0, "too_close_to_tell": 1}, "mean_difference": 4.2, "mean_absolute_difference_as_percent_of_the_mean_size": 31.0, "mean_absolute_difference_in_changes_between_members_as_percent_of_their_mean_size": 25.2}}}, {"quantity": "the permittivity between fields of ±1 MV/cm along the most polarisable axis", "methods_and_checks": ["DFT in VASP at 0 K, in small ordered cells, from structures that the learned potential PET-MAD proposed. Each functional has its own relaxations. Of the checks against measurements that bear on such cells, r²SCAN+rVV10 passed none and missed 1, as the members' records say. A doped cell is one arrangement in one shape of cell, either of which can decide the sign of a change."], "members": [{"member": "Ca", "note": "Its own record lists a doubt.", "r²SCAN+rVV10": 50.5, "PBEsol": 58.5, "LDA": 47.4}, {"member": "Mg", "note": "The field switches it in PBEsol. Its own record lists a doubt.", "r²SCAN+rVV10": 121.0, "PBEsol": 159.0, "LDA": 121.0}, {"member": "Zn", "note": "Its own record lists a doubt.", "r²SCAN+rVV10": 126.0, "PBEsol": 113.0, "LDA": 78.1}], "agreement": {"margin": 3.6, "all methods": {"on_each_member's_sign": {"agree": 3, "disagree": 0}, "on_each_pair's_order": {"agree": 2, "disagree": 1}}, "PBEsol against r²SCAN+rVV10": {"on_each_member's_sign": {"agree": 3, "disagree": 0}, "on_each_pair's_order": {"agree": 2, "disagree": 1}, "mean_difference": 11.0, "mean_absolute_difference_as_percent_of_the_mean_size": 19.8, "mean_absolute_difference_in_changes_between_members_as_percent_of_their_mean_size": 67.5}, "LDA against r²SCAN+rVV10": {"on_each_member's_sign": {"agree": 3, "disagree": 0}, "on_each_pair's_order": {"agree": 2, "disagree": 1}, "mean_difference": -17.0, "mean_absolute_difference_as_percent_of_the_mean_size": 17.1, "mean_absolute_difference_in_changes_between_members_as_percent_of_their_mean_size": 63.4}}}, {"quantity": "the gap, in eV", "methods_and_checks": ["DFT in VASP at 0 K, in small ordered cells, from structures that the learned potential PET-MAD proposed. Each functional has its own relaxations, but for the hybrids and any G₀W₀, which are on the r²SCAN+rVV10 structures. Of the checks against measurements that bear on such cells, HSE06 passed 1 and missed none, as the members' records say. A doped cell is one arrangement in one shape of cell, either of which can decide the sign of a change."], "members": [{"member": "Ca", "note": "Its own record lists a doubt.", "r²SCAN+rVV10": 2.61, "PBEsol": 2.19, "LDA": 2.11, "HSE06": 3.77, "dielectric-dependent hybrid": 4.16}, {"member": "Mg", "note": "Its own record lists a doubt.", "r²SCAN+rVV10": 2.1, "PBEsol": 1.78, "LDA": 1.73, "HSE06": 3.24, "dielectric-dependent hybrid": 3.5}, {"member": "Zn", "note": "Its own record lists a doubt.", "r²SCAN+rVV10": 2.21, "PBEsol": 1.9, "LDA": 1.84, "HSE06": 3.34, "dielectric-dependent hybrid": 3.52}], "agreement": {"margin": 0.02, "all methods": {"on_each_member's_sign": {"agree": 3, "disagree": 0}, "on_each_pair's_order": {"agree": 2, "disagree": 0, "too_close_to_tell": 1}}, "PBEsol against r²SCAN+rVV10": {"on_each_member's_sign": {"agree": 3, "disagree": 0}, "on_each_pair's_order": {"agree": 3, "disagree": 0}, "mean_difference": -0.35, "mean_absolute_difference_as_percent_of_the_mean_size": 15.2, "mean_absolute_difference_in_changes_between_members_as_percent_of_their_mean_size": 21.6}, "LDA against r²SCAN+rVV10": {"on_each_member's_sign": {"agree": 3, "disagree": 0}, "on_each_pair's_order": {"agree": 3, "disagree": 0}, "mean_difference": -0.413, "mean_absolute_difference_as_percent_of_the_mean_size": 17.9, "mean_absolute_difference_in_changes_between_members_as_percent_of_their_mean_size": 25.5}, "HSE06 against r²SCAN+rVV10": {"on_each_member's_sign": {"agree": 3, "disagree": 0}, "on_each_pair's_order": {"agree": 3, "disagree": 0}, "mean_difference": 1.14, "mean_absolute_difference_as_percent_of_the_mean_size": 49.6, "mean_absolute_difference_in_changes_between_members_as_percent_of_their_mean_size": 5.9}, "dielectric-dependent hybrid against r²SCAN+rVV10": {"on_each_member's_sign": {"agree": 3, "disagree": 0}, "on_each_pair's_order": {"agree": 2, "disagree": 0, "too_close_to_tell": 1}, "mean_difference": 1.42, "mean_absolute_difference_as_percent_of_the_mean_size": 61.6, "mean_absolute_difference_in_changes_between_members_as_percent_of_their_mean_size": 47.1}}}]}